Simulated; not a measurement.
{"formula": "TiCu2Si2", "space_group": "I4/mmm", "property": "electric field gradients and quadrupole couplings", "method": {"name": "r²SCAN", "program": "dft", "known_error": "In our tests on 74 crystals, 83 quadrupole couplings of various elements lay typically 10% from the measured ones, and within 25% four times in five, though small ones can be far off."}, "notes": ["The gradients are for atoms at rest. Vzz is the tensor's principal value of largest size. A coupling is the size of eQVzz/h, for the isotope's tabulated quadrupole moment Q (Stone, IAEA, INDC(NDS)-0833, 2021)."], "caution": "Some of these results are doubtful; see the notes after them.", "values": {"sites": {"Ti": {"Vzz_1e21_V_per_m2": 1.92, "asymmetry": 0.0, "isotope": "49Ti", "quadrupole_coupling_size_MHz": 11.5, "highest_NQR_line_MHz": 2.46}, "Cu": {"Vzz_1e21_V_per_m2": 0.74, "asymmetry": 0.0, "Vzz_axis": "along c", "isotope": "63Cu", "quadrupole_coupling_size_MHz": 3.94, "highest_NQR_line_MHz": 1.97}, "Si": {"Vzz_1e21_V_per_m2": -0.08, "asymmetry": 0.0}}}, "structure": {"cell": {"a": 3.596, "c": 10.386}, "sites": [["Ti", "2a", 0, 0, 0], ["Cu", "4d", 0, 0.5, 0.25], ["Si", "4e", 0, 0, 0.3926]], "relaxed_in": "r²SCAN", "starting_structure": "a calculated one from the Alexandria database"}, "ground_state": {"method": "r²SCAN", "program": "dft", "energy_above_hull_meV_per_atom": 67, "magnetic_order": "none"}, "notes_on_the_results": {"notes": ["By Löwdin's projections, Cu's d orbitals hold 9.70 electrons, and dxy + dx²−y² − (dxz + dyz)/2 − dz² is +0.02, with z along the axis of Vzz. These counts move charge from anions to cations, so they compare only between sites with like neighbours, and to about 0.03 electron. A positive imbalance makes Vzz more positive, but uneven p orbitals, which aren't counted, often outweigh it.", "At Ti and Si, a coarser mesh of k-points may change the gradient by up to a quarter, or by 0.04 × 10²¹ V/m² where it is small."]}, "run_times": {"this_property": ["r²SCAN single point with electric field gradients, 2 runs (5 atoms): 29 s (2,700 k-points) and 56 s (6,561 k-points) on 4 vCPUs (Intel Xeon).", "r²SCAN single point (5 atoms, 1,600 k-points): 15 s on 4 vCPUs (Intel Xeon).", "Together these used 6.7 vCPU-minutes."]}}